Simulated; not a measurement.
{"formula": "V5Mn4Co", "space_group": "P4/mmm", "property": "relaxed structure and formation energy", "method": {"name": "r²SCAN", "program": "dft", "known_error": "On magnetic metals in our tests, it missed measured formation enthalpies by 0.08 eV per atom and volumes by 2% on average. Its competing phases and elements may have used any of our builds. Put on one zero, their energies agreed within 0.13 meV per atom in nine of ten, but about one magnetic run in fifty ended in another state."}, "notes": ["A learned potential took the relaxation's first steps, and DFT finished it. No distortion of lower symmetry was looked for, except any that an order of spins or orbitals brings, so the crystal may be unstable against one.", "The hull is built from a list of measured and predicted phases of these elements, in the same method. Most of those were relaxed by a learned potential and then loosely by DFT, which in a few left the potential's cell as it was.", "In our tests the cohesive energies of 22 transition metals missed by 0.4 eV per atom on average, and a compound carries its elements' errors in proportion.", "The states at the Fermi level are averaged over about 0.1 eV.", "A label such as V1 counts that element's sites, in the structure's order.", "The formation energy is relative to bcc V, antiferromagnetic δ-Mn (lower in r²SCAN than its usual form) and ferromagnetic fcc Co (lower in r²SCAN than its usual form).", "Our list of phases has no other structure of this formula, so none was compared.", "r²SCAN puts the magnetic metals Cr, Fe and Co too low in energy beside many of their compounds, so one that has been made can seem unstable, most of all where that element is among its competing phases. In our tests, the formation energies of CoSb, Co₂P, Zr₂Co, HfCo₂, FeGe, FeSi and Cr₃Si lay about 0.1 to 0.2 eV per atom above measured ones, but those of Pt's alloys with Cr or Fe (CrPt₃, FePt, FePt₃ and Fe₃Pt) lay about as far below.", "r²SCAN can give a metal moments that are too large, or that the real one lacks, and can choose the wrong order.", "r²SCAN's large moments on V made several metals' volumes over 5% too large in our tests."], "structure": {"cell": {"a": 2.966, "c": 14.626}, "sites": [["V", "1a", 0, 0, 0], ["V", "2g", 0, 0, 0.2031], ["V", "2g", 0, 0, 0.4049], ["Mn", "2h", 0.5, 0.5, 0.1013], ["Mn", "2h", 0.5, 0.5, 0.303], ["Co", "1d", 0.5, 0.5, 0.5]], "relaxed_in": "r²SCAN", "before_relaxation": {"source": "a calculated one from the Alexandria database", "space_group": "P4/mmm", "cell": {"a": 2.88, "c": 14.356}, "sites": [["V", "1a", 0, 0, 0], ["V", "2g", 0, 0, 0.1992], ["V", "2g", 0, 0, 0.3971], ["Mn", "2h", 0.5, 0.5, 0.1], ["Mn", "2h", 0.5, 0.5, 0.3005], ["Co", "1d", 0.5, 0.5, 0.5]]}}, "values": {"formation_energy_eV_per_atom": -0.178, "energy_above_hull_meV_per_atom": 36, "cohesive_energy_eV_per_atom": 4.28, "band_gap_eV": 0.0, "states_at_fermi_level_per_eV_per_atom": 0.51, "unenhanced_sommerfeld_coefficient_mJ_per_K2_per_mol_of_atoms": 1.2, "density_g_per_cm3": 6.88, "volume_Å3_per_atom": 12.87, "magnetic_order": "ferrimagnetic", "kind_of_order_is_decided_in_this_method": true, "net_moment_μB_per_formula_unit": 1.05, "dimensions_of_bonding": 3, "is_polar": false, "nearest_neighbours_Å": {"V–Co": 2.52, "V–Mn": 2.56}, "neighbours": {"V1": "8 Mn at 2.57 Å and 6 V at 2.97 Å", "V2": "8 Mn (4 at 2.56 and 4 at 2.57 Å) and 6 V (1 at 2.95 and 5 at 2.97 Å)", "V3": "4 Co at 2.52 Å, 4 Mn at 2.57 Å and 6 V (1 at 2.78, 1 at 2.95 and 4 at 2.97 Å)", "Mn1": "8 V at 2.57 Å and 6 Mn (1 at 2.95, 1 at 2.96 and 4 at 2.97 Å)", "Mn2": "8 V (4 at 2.56 and 4 at 2.57 Å), 1 Co at 2.88 Å and 5 Mn (1 at 2.95 and 4 at 2.97 Å)", "Co": "8 V at 2.52 Å and 2 Mn at 2.88 Å"}, "shortest_distances_of_other_pairs_Å": {"Co–Co": 2.97}, "lowest_mixture_of_other_formulas": [{"formula": "VMn", "space_group": "Pm-3m", "share_of_atoms": 0.733, "formation_energy_eV_per_atom": -0.224, "structure_is_from": "the Materials Project"}, {"formula": "V3Co", "space_group": "Pm-3n", "share_of_atoms": 0.133, "formation_energy_eV_per_atom": -0.16, "structure_is_from": "the Materials Project"}, {"formula": "VMnCo2", "space_group": "Fm-3m", "share_of_atoms": 0.133, "formation_energy_eV_per_atom": -0.212, "structure_is_from": "our own calculations"}], "energy_above_that_mixture_meV_per_atom": 36}, "run_times": {"relaxation_and_ground_state": ["The learned potential PET-OMat, first guess at the structure, which DFT may not use (10 atoms): 17 s on 4 vCPUs (AMD EPYC).", "r²SCAN single point, 2 runs (10 atoms, spin-polarised): 84 s (324 k-points, light settings) and 2.4 min (72 k-points) on 4 vCPUs (AMD EPYC).", "r²SCAN relaxation, 6 runs: from 10 s (10 atoms, 324 k-points, 7 steps) to 87 s (20 atoms, 243 k-points, spin-polarised, 12 steps) on 16 vCPUs (AMD EPYC), summing to 2.9 min.", "r²SCAN single point, 97 runs (10 atoms): from 15 s (507 k-points, light settings) to 75 s (507 k-points, spin-polarised, light settings) on 4 vCPUs, summing to 70 min.", "r²SCAN single point, 3 runs (spin-polarised): from 16 s (10 atoms, 864 k-points) to 38 s (20 atoms, 432 k-points) on 16 vCPUs (AMD EPYC), summing to 71 s.", "r²SCAN single point with band energies (10 atoms, 864 k-points, bands at 175 k-points, spin-polarised): 23 s on 16 vCPUs (AMD EPYC).", "Together these used 6.1 vCPU-hours."]}}